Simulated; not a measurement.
{"material": "amorphous SiO₂", "defect": "H in place of O", "method": "These results are calculated by density functional theory, in the hybrid HSE06 unless a key names another functional. The film is modelled by 6 periodic cells, with no surface, which were chosen from 12 for a low energy, a wide gap and few dangling bonds. First the learned potential PET-MAD-S 1.6 quenched them from the melt at about 80 K/ps, with springs to keep hot anions from pairing. r²SCAN then aged each by keeping whichever of over 100 local disturbances lowered it, and r²SCAN+rVV10 relaxed it to zero stress. Plain r²SCAN then relaxed its atoms once more. Each site is a random O atom of a cell. The film only relaxes about the defect, and isn't melted or annealed with it, so an impurity that was there during growth may be bonded otherwise. Our plane-wave PAW DFT code relaxed each charge at fixed volume and spin, first in r²SCAN (500 eV) from distorted starts and from the neighbouring charges' structures, and then in HSE06 (450 eV) from the best of those, at the k-point (¼, ¼, ¼), with Γ too for the band edges. Spin–orbit coupling and zero-point motion are left out. Charged cells have Kumagai and Oba's correction, and vertical levels that of Gake et al., both in our own code, with the film's dielectric constants from perturbation theory in r²SCAN, at Γ in one to three of its cells.", "known_error": "In our tests, mostly on vacancies, H and main-group guests in oxides and nitrides, a site's thermodynamic level in HSE06 moved by 0.05 eV in VASP at the same structures (root mean square), by 0.2 in a cell four times as large, and by 0.2 with 60% more starts, which moved a mean of six sites by 0.1. Most hardly moved, and a few by 1 eV or more. Those starts moved HSE06's vertical levels by 0.4 eV, and formation energies in both HSE06 and r²SCAN by 0.2, apart from two sites in Si₃N₄. Where we compared them, HSE06's gaps of such cells lay from about 1.5 eV under measured ones (SiO₂ and AlN) to about 1 over (Nb₂O₅), so whether a level near an edge is in a real film's gap isn't settled.", "check_against_measurements": "In HSE06, eleven vertical levels in amorphous oxides were 0.9 eV from measured absorption, photoemission and detrapping energies (root mean square), which misses our bar of 0.6, though an absorption also has the attraction that these leave out. The error in a change was 1.2 eV, against 2.1 for predicting none. HSE06's thermodynamic levels in two silicate glasses failed against redox potentials in melts: under 80% of pairs were in order, and changes were worse than predicting none. A melt compensates each charge and these cells don't, and the errors follow the defect's charge, by about 1 eV for each unit.", "warnings": ["Some of these results are doubtful; see the notes after them."], "definitions": "A level is the Fermi level at which two relaxed charges are equal in energy, whatever barrier lies between them. A vertical level keeps the atoms of its first charge, and has no attraction between electron and hole. Each method's edges are its own highest filled and lowest empty levels of the same cell with nothing added. They can be tail states, and they and the film's own traps can lie on the miscoordinated atoms that a fast quench leaves. U is the level at which a charge gains an electron less that at which it loses one. It is given only at sites where every carrier is on or beside the defect, so its mean needn't be the difference of the mean levels. A carrier counts as spread if under about half of it lies in a sphere of 15 atoms' volume. So small a cell can't hold a shallow, hydrogen-like state. A state with no unpaired electron is spin-restricted. Each method has its own state of each charge, which is the lowest that it found, except that one with a spread carrier has to be 0.7 eV lower to count, and one with a carrier trapped elsewhere 0.5 eV. Charges that weren't tried can be lower, as the film itself can trap further carriers. A bond is any contact within 0.45 Å of the covalent radii's sum that no third atom bridges at over 80°. Formation energies have the Fermi level at the method's own valence edge, and exchange atoms with H₂ molecules and O₂ molecules. They leave out what the glass itself gained, where undoing the defect shows a gain. An atom's spin or share is that in its Voronoi cell.", "charges_tried": ["+1", "0", "−1"], "site": "6 of 6", "place_angstrom": [5.84, 2.22, 9.77], "bonds_of_the_O_that_was_there_in_r2scan": "Si at 1.58, Si at 1.60 Å", "the_host_cells_atoms_by_number_of_bonds_in_r2scan": {"O": {"2": 72}, "Si": {"4": 36}}, "structure_before_relaxing_made_from_the_r2scan_host": {"lattice_angstrom": [[11.895, -0.315, -0.535], [-0.315, 11.763, -0.245], [-0.535, -0.245, 11.568]], "positions_angstrom": {"O1": [7.01, 2.31, 7.44], "O2": [3.79, 7.68, 5.48], "O3": [6.27, 6.72, 5.61], "O4": [5.13, 6.77, 0.76], "O5": [3.93, 9.84, 2.13], "O6": [6.2, 2.15, 0.77], "O7": [4.77, 0.91, 2.58], "O8": [8.99, 0.63, 6.83], "O9": [10.83, 5.07, 5.82], "O10": [11.4, 1.51, 8.77], "O11": [4.18, 3.23, 3.4], "O12": [0.66, 2.2, 5.0], "O13": [10.05, 10.08, 6.47], "O14": [0.04, 6.63, 8.41], "O15": [2.13, 10.5, 0.28], "O16": [8.41, 5.44, 6.81], "O17": [2.08, 1.24, 6.97], "O18": [3.14, 10.77, 6.29], "O19": [2.69, 3.73, 0.5], "O20": [10.22, 3.77, 8.01], "O21": [8.09, 3.7, -0.16], "O22": [11.34, 9.87, 0.41], "O23": [8.19, 1.07, -0.55], "O24": [7.39, 6.51, 1.95], "O25": [7.14, 1.1, 5.07], "O26": [2.71, 5.65, 10.67], "O27": [1.07, 5.8, 0.58], "O28": [11.13, 7.71, 5.82], "O29": [10.66, 0.18, 4.89], "O30": [2.34, 1.82, 2.39], "O31": [4.39, 5.68, 4.0], "O32": [10.57, 6.44, 10.13], "O33": [2.72, 7.92, 7.86], "O34": [10.15, 0.17, 10.63], "O35": [3.76, 1.35, 0.21], "O36": [8.92, 3.07, 5.81], "O37": [5.31, 3.92, 5.64], "O38": [3.78, 5.61, 7.1], "O39": [8.96, 4.37, 2.26], "O40": [5.44, 11.28, 0.52], "O41": [9.53, -0.34, 1.28], "O42": [0.64, 4.11, 9.96], "O43": [2.88, 8.02, 0.55], "O44": [6.59, 4.36, 3.34], "O45": [10.07, 8.13, 8.19], "O46": [5.7, 10.63, 5.77], "O47": [10.46, 4.79, 0.2], "O48": [4.04, 7.93, 10.1], "O49": [2.49, 10.02, 9.41], "O50": [0.55, 3.34, 7.46], "O51": [8.44, 6.0, 4.28], "O52": [2.68, 3.6, 5.96], "O53": [6.37, 9.0, 1.28], "O54": [4.45, 3.1, 7.88], "O55": [3.46, 1.0, 4.77], "O56": [0.42, 8.62, 10.13], "O57": [10.0, 2.28, 0.91], "O58": [5.52, 7.82, 3.32], "O59": [1.1, 1.72, 0.12], "O60": [11.25, 7.17, 1.14], "O61": [8.12, 10.59, 4.76], "O62": [6.15, 10.86, 3.13], "O63": [8.51, 7.96, 6.07], "O64": [1.36, 9.08, 2.39], "O65": [5.13, 0.51, 7.88], "O66": [4.7, 9.65, 8.07], "O67": [0.16, 11.23, 9.79], "O68": [-0.16, 0.5, 3.05], "O69": [0.94, 11.39, 4.85], "O70": [10.65, 9.41, 2.6], "O71": [1.41, 6.48, 6.14], "Si72": [6.69, 2.12, 11.11], "Si73": [2.58, 0.16, 5.86], "Si74": [11.22, 7.31, 8.96], "Si75": [-0.22, 8.99, 2.05], "Si76": [2.59, 9.38, 1.37], "Si77": [11.45, 6.03, 0.0], "Si78": [4.05, 4.07, 6.67], "Si79": [5.48, 10.26, 1.8], "Si80": [9.93, 8.48, 6.62], "Si81": [5.12, 0.99, 1.01], "Si82": [1.14, 10.05, 10.3], "Si83": [6.65, 11.24, 4.6], "Si84": [9.39, 3.79, 0.82], "Si85": [8.01, 1.81, 6.27], "Si86": [10.57, 10.74, 1.59], "Si87": [7.88, 6.53, 5.71], "Si88": [9.61, 0.86, 0.18], "Si89": [4.62, 10.83, 6.95], "Si90": [1.51, 4.69, 11.2], "Si91": [9.32, 11.23, 5.64], "Si92": [5.01, 7.03, 4.63], "Si93": [6.11, 7.49, 1.82], "Si94": [2.91, 6.91, 6.63], "Si95": [7.85, 5.31, 2.94], "Si96": [2.47, 2.16, 0.8], "Si97": [-0.25, 3.35, 8.85], "Si98": [0.13, 0.71, 4.62], "Si99": [1.46, 2.62, 6.36], "Si100": [9.59, 4.33, 6.61], "Si101": [5.17, 4.27, 4.07], "Si102": [5.61, 2.02, 8.21], "Si103": [-0.3, 0.79, 10.53], "Si104": [3.52, 8.88, 8.88], "Si105": [3.64, 1.73, 3.36], "Si106": [3.45, 6.96, 11.27], "Si107": [-0.07, 6.61, 6.78], "H108": [5.84, 2.22, 9.77]}}, "gap_in_hse06_ev": 7.48, "gap_in_r2scan_ev": 6.37, "levels": [{"charges": "+1/0", "above_valence_edge_in_hse06_ev": 4.94, "below_conduction_edge_in_hse06_ev": 2.54, "above_valence_edge_in_r2scan_ev": 3.95, "notes_on_hse06": ["Here the spin changes on the atoms beside the H, and hardly on the H itself."]}, {"charges": "0/−1", "above_valence_edge_in_hse06_ev": 4.88, "below_conduction_edge_in_hse06_ev": 2.6, "above_valence_edge_in_r2scan_ev": 4.09, "notes_on_hse06": ["Here the spin changes on the atoms beside the H, and hardly on the H itself."]}, {"charges": "+1/−1", "above_valence_edge_in_hse06_ev": 4.91, "below_conduction_edge_in_hse06_ev": 2.57, "above_valence_edge_in_r2scan_ev": 4.02}], "vertical_levels": [{"from_charge": "0", "to_charge": "+1", "above_valence_edge_in_hse06_ev": 1.8, "below_conduction_edge_in_hse06_ev": 5.68}, {"from_charge": "0", "to_charge": "−1", "above_valence_edge_in_hse06_ev": 7.2, "below_conduction_edge_in_hse06_ev": 0.28}, {"from_charge": "−1", "to_charge": "0", "above_valence_edge_in_hse06_ev": 2.8, "below_conduction_edge_in_hse06_ev": 4.68}], "u_by_charge_in_hse06_ev": {"0": -0.06}, "states_in_hse06": [{"charge": "+1", "unpaired_electrons": 0, "lowest_of_the_charges_tried_at_fermi_levels": "below 4.91 eV", "formation_energy_in_hse06_ev": 1.75, "formation_energy_in_r2scan_ev": 2.77, "correction_included_in_hse06_ev": 0.13, "bonds_of_the_added_H": "Si at 1.47 Å", "other_minima": [{"uncorrected_energy_over_this_in_hse06_ev": 0.16, "unpaired_electrons": 0}], "unpaired_electrons_tried_in_either_method": [0], "starts": {"HSE06": 2, "r²SCAN": 11}, "largest_force_ev_per_angstrom": 0.02, "relaxed_positions_of_atoms_that_moved_over_0.15_angstrom": {"O2": [3.71, 7.43, 5.23], "O3": [6.22, 6.58, 5.53], "O4": [5.25, 6.8, 0.57], "O5": [4.04, 9.51, 2.21], "O6": [8.11, 3.65, 0.03], "O7": [3.86, 0.28, 2.53], "O10": [11.34, 1.54, 8.91], "O11": [4.83, 2.68, 3.27], "O14": [0.07, 6.79, 8.48], "O15": [2.49, 10.53, 0.34], "O19": [2.84, 3.85, 0.28], "O21": [6.49, 2.45, -1.77], "O23": [8.17, 1.03, -0.3], "O26": [2.77, 5.71, 10.46], "O27": [1.13, 5.82, 0.42], "O30": [2.42, 2.35, 2.45], "O31": [4.47, 5.33, 3.85], "O33": [2.83, 7.98, 7.68], "O34": [10.17, 0.15, 10.82], "O35": [3.52, 1.32, 0.19], "O37": [5.23, 3.75, 5.64], "O39": [9.16, 4.43, 2.35], "O40": [5.13, 11.1, 0.53], "O41": [9.58, -0.44, 1.41], "O42": [0.69, 4.15, 9.81], "O43": [2.94, 7.98, 0.38], "O44": [6.84, 4.28, 3.5], "O48": [4.12, 7.97, 9.97], "O50": [0.37, 3.22, 7.41], "O51": [8.5, 6.13, 4.29], "O53": [6.51, 8.96, 1.38], "O55": [3.38, 1.14, 4.84], "O56": [0.35, 8.75, 10.28], "O57": [10.03, 2.23, 1.07], "O58": [5.49, 7.57, 3.21], "O59": [0.98, 1.99, 0.3], "O62": [6.06, 11.0, 3.07], "O63": [8.39, 7.96, 6.19], "O64": [1.42, 8.94, 2.33], "O67": [0.31, 11.4, 10.07], "Si72": [7.41, 2.21, 10.5], "Si76": [2.71, 9.14, 1.43], "Si81": [3.99, 0.01, 0.96], "Si88": [9.61, 0.81, 0.37], "Si90": [1.57, 4.76, 11.0], "Si92": [4.97, 6.75, 4.49], "Si96": [2.43, 2.41, 0.83], "Si101": [5.36, 3.99, 4.05], "Si103": [-0.32, 0.91, 10.72], "Si106": [3.56, 6.96, 11.1], "H108": [8.48, 2.37, 9.51]}}, {"charge": "0", "unpaired_electrons": 1, "carriers": "on or beside the defect", "formation_energy_in_hse06_ev": 6.69, "formation_energy_in_r2scan_ev": 6.72, "bonds_of_the_added_H": "Si at 1.47 Å", "atoms_with_most_spin": [{"atom": "Si84", "spin": 0.57, "from_the_added_atom_angstrom": 2.8, "bonds": "O at 1.61, O at 1.62, O at 1.64 Å"}, {"atom": "H108", "spin": 0.12}], "unpaired_electrons_tried_in_either_method": [1], "starts": {"HSE06": 1, "r²SCAN": 21}, "largest_force_ev_per_angstrom": 0.02, "relaxed_positions_of_atoms_that_moved_over_0.15_angstrom": {"O1": [6.96, 2.19, 7.54], "O6": [6.4, 2.23, 0.66], "O7": [4.96, 1.07, 2.55], "O17": [2.08, 1.13, 6.87], "O18": [3.06, 10.6, 6.08], "O21": [6.14, 1.79, -1.86], "O23": [8.39, 1.27, -0.71], "O34": [10.29, 0.24, 10.76], "O35": [3.94, 1.43, 0.17], "O39": [9.01, 4.41, 2.42], "O40": [5.59, 11.36, 0.52], "O46": [5.69, 10.47, 5.67], "O55": [3.46, 0.88, 4.65], "O59": [1.3, 1.72, -0.02], "O65": [4.95, 0.49, 7.47], "Si72": [6.65, 2.1, 10.81], "Si73": [2.55, 0.07, 5.72], "Si81": [5.31, 1.09, 0.98], "Si84": [9.42, 3.82, 0.97], "Si89": [4.53, 10.72, 6.77], "Si96": [2.62, 2.19, 0.72], "Si102": [5.49, 1.84, 8.14], "H108": [7.03, 3.46, 10.45]}}, {"charge": "−1", "unpaired_electrons": 0, "carriers": "on or beside the defect", "lowest_of_the_charges_tried_at_fermi_levels": "above 4.91 eV", "formation_energy_in_hse06_ev": 11.57, "formation_energy_in_r2scan_ev": 10.81, "correction_included_in_hse06_ev": 0.42, "bonds_of_the_added_H": "Si at 1.53 Å", "shortest_new_or_shortened_unbridged_contacts_between_the_films_cations": ["Si72–Si102 at 2.36 Å"], "unpaired_electrons_tried_in_either_method": [0, 2], "starts": {"HSE06": 1, "r²SCAN": 22}, "largest_force_ev_per_angstrom": 0.036, "relaxed_positions_of_atoms_that_moved_over_0.15_angstrom": {"O1": [7.02, 2.29, 7.64], "O5": [3.9, 9.99, 2.1], "O6": [6.18, 2.25, 0.31], "O7": [4.98, 1.28, 2.46], "O11": [3.98, 3.31, 3.58], "O12": [0.84, 2.21, 5.04], "O17": [2.25, 1.18, 6.94], "O18": [3.28, 10.73, 6.22], "O21": [8.17, 3.68, -0.5], "O25": [7.09, 1.08, 5.21], "O29": [10.81, 0.25, 5.06], "O39": [8.72, 4.3, 2.07], "O44": [6.43, 4.36, 3.26], "O46": [5.83, 10.41, 5.72], "O51": [8.4, 5.81, 4.23], "O52": [2.83, 3.58, 6.16], "O54": [4.71, 3.26, 8.08], "O55": [3.6, 0.88, 4.65], "O61": [8.22, 10.7, 4.63], "O63": [8.57, 7.89, 5.91], "O65": [5.46, 0.42, 7.72], "Si72": [6.72, 2.12, 10.63], "Si73": [2.72, 0.12, 5.8], "Si78": [4.22, 4.1, 6.84], "Si81": [5.19, 1.13, 0.86], "Si84": [9.3, 3.79, 0.64], "Si85": [7.94, 1.77, 6.46], "Si89": [4.77, 10.76, 6.91], "Si95": [7.73, 5.25, 2.87], "Si99": [1.62, 2.58, 6.43], "Si102": [5.57, 1.89, 8.58], "H108": [4.39, 1.43, 9.43]}}], "notes_on_the_results": {"warnings": ["HSE06 often shares a hole between two O in silica, as at five of our six sites of Al there, where spin resonance finds it on one."]}}